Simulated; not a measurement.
{"formula": "Ti2N", "space_group": "P-3m1", "property": "magnetic ordering temperature, exchange couplings and magnons", "method": {"name": "r²SCAN linear response, with a classical Monte Carlo", "program": "The DFT code and UppASD 6.0.2"}, "notes": ["The spins are turned slightly, with all the electrons free to relax, and the energy is mapped on E = −Σ J e·e over pairs of unit vectors, so a positive J favours parallel spins.", "The Curie–Weiss temperature is much rougher than an ordering temperature, and can have the wrong sign where couplings compete.", "A coupling's neighbours are the number of such pairs that an atom of its first site has, on average."], "caution": "Some of these results are doubtful; see the notes after them.", "structure": {"cell": {"a": 2.989, "c": 4.78}, "sites": [["Ti", "2d", "1/3", "2/3", 0.2461], ["N", "1a", 0, 0, 0]], "relaxed_in": "r²SCAN", "starting_structure": "a calculated one from the Alexandria database"}, "values": {"curie_temperature_K": 35, "mean_field_temperature_K": 37, "curie_weiss_temperature_K": 37, "model_keeps_the_order": true, "magnon_bandwidth_meV": 114, "mean_spins_with_what_they_induce_μB": {"Ti": 0.21}, "chief_couplings": [{"pair": "Ti–Ti", "distance_Å": 2.92, "neighbours": 3, "J_meV": 0.15}, {"pair": "Ti–Ti", "distance_Å": 2.99, "neighbours": 6, "J_meV": 0.17}, {"pair": "Ti–Ti", "distance_Å": 2.99, "neighbours": 3, "J_meV": 0.07}, {"pair": "Ti–Ti", "distance_Å": 4.18, "neighbours": 3, "J_meV": 0.06}, {"pair": "Ti–Ti", "distance_Å": 4.22, "neighbours": 3, "J_meV": 0.18}, {"pair": "Ti–Ti", "distance_Å": 4.78, "neighbours": 2, "J_meV": 0.26}, {"pair": "Ti–Ti", "distance_Å": 5.17, "neighbours": 6, "J_meV": 0.42}, {"pair": "Ti–Ti", "distance_Å": 5.17, "neighbours": 6, "J_meV": 0.16}, {"pair": "Ti–Ti", "distance_Å": 5.98, "neighbours": 6, "J_meV": 0.16}]}, "ground_state": {"method": "r²SCAN", "program": "dft", "energy_above_hull_meV_per_atom": 31, "magnetic_order": "ferromagnetic", "kind_of_order_is_decided_in_this_method": false}, "notes_on_the_results": {"notes": ["No d or f shell in it has a moment of over 0.25 μB, so the model takes the atoms with the largest moments for its spins. Such moments needn't act as rigid spins, so its temperatures may be far off.", "In this calculation it is a metal.", "All of one atom's couplings add up to: Ti +9.63 meV. The model fades them out between 12 and 24 Å, and each sum is of the faded ones, though the chief couplings are given whole.", "In the model this order is stable against every small turn, so no spiral, canting or other order lies lower.", "Moments this small change their size as they turn, which the model leaves out, so the temperatures may be wrong by a factor of two or more.", "The magnons are from linear spin-wave theory without anisotropy, and the stiffness D of ħω = Dq² is 228 meV Å², the geometric mean of three principal values that run from 49 to 490. That is an exchange stiffness A of 1.0 pJ/m. But the long waves depend too much on distant couplings for that to be given as a value. The higher magnons would be broadened by the electrons' spin flips. The model holds these small moments at a fixed size, so its magnons may be far off.", "The response is on a k-mesh of 3,087 points, with a smearing of 0.1 eV.", "A metal's distant couplings converge slowly. In our test on 142 metals of up to 16 atoms, by the force theorem, a k-mesh 1.5 times as fine, with the couplings faded out by 36 Å, changed the mean-field temperature by a median 1%. It changed those stiffnesses and magnon speeds that we would give as values by a median 3%, and one in ten by over 14%, and it reversed the order's stability against small turns in 9 of the metals.", "The remaining notes are on the crystal's structure and ground state.", "The crystal lies 31 meV per atom above another structure of this formula, a measured one (COD 1100031) in space group P4_2/mnm.", "The magnetic order is undecided, since the lowest states are too close to rank with confidence. DFT often gives a metal weak moments that the real one lacks, so this one's may not be real."]}, "run_times": {"this_property": ["r²SCAN single point (3 atoms, 450 k-points, spin-polarised, light settings): 4 s on 4 vCPUs (AMD EPYC).", "r²SCAN single point with exchange couplings (3 atoms, 3,087 k-points, spin-polarised): 4.2 min on 4 vCPUs (Intel Xeon).", "UppASD, classical Heisenberg Monte Carlo temperature scan with the model's ground state and spin waves (2 spins and 3,130 couplings per cell, supercells of some thousands of spins): 8.7 min on 4 vCPUs (Intel Xeon).", "Together these used 52 vCPU-minutes."]}}